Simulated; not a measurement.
{"formula": "YNbO4", "space_group": "P2/c", "property": "Seebeck coefficient against doping and temperature", "of": {"carriers": "electrons"}, "method": {"name": "Boltzmann equation at a constant relaxation time, on HSE06's bands with spin–orbit coupling, as our own script fitted them to its levels and r²SCAN's", "program": "The DFT code and BoltzTraP2 26.3.1", "known_error": "In our only tests with gaps over 1 eV in r²SCAN, on three oxides and TiCoSb, whose gaps reach 2.2 eV, it fell short of all 14 measured coefficients, typically by a third."}, "notes": ["BoltzTraP2 interpolated the bands from 228 k-points that symmetry leaves distinct, and misses further points near the edges by about 1 meV.", "Each mass is that of one parabolic band with as many electrons and the same conductivity or Seebeck coefficient.", "The values without an axis are for grains of all orientations side by side. In so low a symmetry the axes are the conductivity's principal ones, which are found anew at each doping and temperature.", "While one sign of carrier conducts, the coefficient depends on how the relaxation time changes with energy, and not on its length. The second set of values has scattering in proportion to the density of states, which in doped crystals missed measurements by more, nearly always falling short, and sometimes had the wrong sign.", "Doping only moves the Fermi level in the static crystal's bands, which is crude at 10²¹ per cm³. Phonon drag and polarons are left out, and whether the crystal can be so doped or so heated isn't calculated.", "The remaining notes are on the crystal's structure and ground state.", "In a wide-gap oxide of Ti, V, Nb, Ta, Mo or W, the gap in r²SCAN is typically 0 to 15% below the measured edge of absorption, by our tests."], "caution": "Some of these results are doubtful; see the notes after them.", "values": {"net_doping_per_cm3": [1e+18, 1e+19, 1e+20, 1e+21], "seebeck_coefficient_microvolt_per_K": {"300 K": [-645, -447, -254, -91], "600 K": [-735, -537, -340, -155], "900 K": [-785, -586, -389, -197]}, "seebeck_coefficient_with_scattering_by_density_of_states_microvolt_per_K": {"300 K": [-584, -387, -196, -38], "600 K": [-672, -473, -277, -92], "900 K": [-725, -527, -329, -139]}, "seebeck_coefficient_by_axis_microvolt_per_K": {"best conducting": {"300 K": [-643, -445, -252, -91], "600 K": [-736, -538, -342, -159], "900 K": [-785, -587, -389, -197]}, "second": {"300 K": [-647, -449, -256, -89], "600 K": [-736, -538, -341, -156], "900 K": [-794, -595, -398, -209]}, "third": {"300 K": [-646, -448, -254, -92], "600 K": [-730, -532, -335, -146], "900 K": [-772, -574, -376, -181]}}, "conductivity_over_relaxation_time_1e18_per_ohm_m_s": {"300 K": [0.013, 0.13, 1.3, 11], "600 K": [0.0099, 0.099, 0.98, 8.4], "900 K": [0.0074, 0.074, 0.73, 6.5]}, "conductivity_over_relaxation_time_by_axis_1e18_per_ohm_m_s": {"best conducting": {"300 K": [0.019, 0.19, 1.9, 15], "600 K": [0.014, 0.14, 1.4, 12], "900 K": [0.011, 0.11, 1.0, 9.4]}, "second": {"300 K": [0.011, 0.11, 1.1, 9.6], "600 K": [0.0086, 0.086, 0.85, 7.2], "900 K": [0.0065, 0.065, 0.64, 5.8]}, "third": {"300 K": [0.0094, 0.093, 0.92, 7.8], "600 K": [0.007, 0.07, 0.69, 5.8], "900 K": [0.005, 0.05, 0.49, 4.3]}}, "fermi_level_above_the_conduction_band_bottom_eV": {"300 K": [-0.13, -0.07, -0.01, 0.09], "600 K": [-0.32, -0.21, -0.08, 0.06], "900 K": [-0.55, -0.37, -0.19, 0.01]}, "conductivity_mass_in_electron_masses": {"300 K": [2.1, 2.1, 2.2, 2.6], "600 K": [2.8, 2.8, 2.9, 3.4], "900 K": [3.8, 3.8, 3.9, 4.3]}, "seebeck_mass_in_electron_masses": {"300 K": [3.2, 3.2, 3.2, 3.2], "600 K": [3.2, 3.2, 3.2, 3.2], "900 K": [3.2, 3.2, 3.2, 3.1]}, "highest_power_factor_over_relaxation_time_1e10_W_per_m_K2_s": {"300 K": 11, "600 K": 20, "900 K": 25}, "doping_at_that_power_factor_per_cm3": {"300 K": 4e+20, "600 K": 8e+20, "900 K": 1e+21}, "seebeck_coefficient_at_that_power_factor_microvolt_per_K": {"300 K": -149, "600 K": -172, "900 K": -197}, "gap_of_these_bands_eV": 4.97}, "structure": {"cell": {"a": 5.106, "b": 5.43, "c": 5.313, "beta": 95.66}, "sites": [["Y", "2e", 0, 0.2408, 0.25], ["Nb", "2f", 0.5, 0.7039, 0.25], ["O", "4g", 0.2533, 0.0792, 0.5948], ["O", "4g", 0.2639, 0.4401, 0.9802]], "relaxed_in": "r²SCAN", "starting_structure": "a calculated one from the Alexandria database"}, "ground_state": {"method": "r²SCAN", "program": "dft", "energy_above_hull_meV_per_atom": 0, "magnetic_order": "none"}, "notes_on_the_results": {"notes": ["The bands are r²SCAN's, corrected by a fit to HSE06's own levels at 45 k-points. Near the edges the fit misses a point that is left out of it by about 3 meV, on average.", "The bands have a gap of 4.97 eV, against a gap of 3.89 eV in r²SCAN with spin–orbit coupling.", "Within 0.3 eV of their bottom, the conduction bands have minima at a point near k = (0.36, 0.5, 0.32) (2 valleys). Here k is in the reciprocal axes of the conventional cell. Valleys with a barrier of under 15 meV between them count as one.", "The highest power factor is sought among the dopings of 10¹⁷ to 10²¹ per cm³ that give the coefficient the carriers' own sign, and leave the Fermi level within 0.5 eV of the gap. At 900 K it is still rising at one of those limits."]}, "run_times": {"this_property": ["r²SCAN+SOC single point with band energies, 5 runs (12 atoms, 72 k-points): from 8 s (bands at 14 k-points) to 19 s (bands at 85 k-points) on 16 vCPUs (AMD EPYC), summing to 71 s.", "Gaussian-process model of a hybrid's correction to the bands, 3 runs: 1 to 2 s each on 4 vCPUs (AMD EPYC), summing to 5 s.", "HSE06+SOC single point with band energies, 2 runs (12 atoms, 36 k-points, light settings): 58 s (bands at 13 k-points) and 66 s (bands at 18 k-points) on 16 vCPUs (AMD EPYC).", "BoltzTraP2, band interpolation and Boltzmann transport (12 atoms, 11 bands, 228 irreducible k-points): 8 s on 4 vCPUs (AMD EPYC).", "BoltzTraP2, band interpolation and search for valleys (12 atoms, 11 bands, 228 irreducible k-points): 3 s on 4 vCPUs (AMD EPYC).", "Together these used 53 vCPU-minutes."]}}